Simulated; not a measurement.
{"formula": "Ba5Gd8Co4O21", "space_group": "I4/m", "property": "lattice thermal conductivity", "of": {"temperature_K": 300}, "method": {"name": "harmonic phonons by finite displacements in r²SCAN+U", "program": "Our DFT code for the forces and phonopy 4.13 for the interpolation, with our own scripts for the force constants and sums", "known_error": "In our tests of r²SCAN, 11 of 136 crystals with a measured structure had an imaginary mode, and in 7 crystals whose lowest mode was at 20i to 73i cm⁻¹, VASP's lay within 9 cm⁻¹ of it."}, "notes": ["Wavevectors q are in the reciprocal axes of the conventional cell. After ≡ comes the shortest equivalent one.", "The remaining notes are on the crystal's structure and ground state.", "In our tests on oxides, the gap in r²SCAN with a U missed measured ones by 0.5 eV on average, and was about as often too wide as too narrow.", "r²SCAN+U can choose the wrong magnetic order, or give one to a crystal that really has none."], "caution": "Some of these results are doubtful; see the notes after them.", "structure": {"cell": {"a": 13.887, "c": 5.772}, "sites": [["Ba", "2a", 0, 0, 0], ["Ba", "8h", 0.138, 0.4647, 0], ["Gd", "8h", 0.1663, 0.7515, 0], ["Gd", "8h", 0.3565, 0.589, 0], ["Co", "8h", 0.0412, 0.25, 0], ["O", "2b", 0, 0, 0.5], ["O", "8h", 0.036, 0.6278, 0], ["O", "16i", 0.0467, 0.8207, 0.2478], ["O", "16i", 0.1464, 0.2597, 0.2436]], "relaxed_in": "r²SCAN+U (U = 2.3 eV on Co)", "starting_structure": "a measured one from the Crystallography Open Database"}, "values": {"conductivity_W_per_m_K": null}, "ground_state": {"method": "r²SCAN+U", "program": "our DFT code", "energy_above_hull_meV_per_atom": 0, "magnetic_order": "antiferromagnetic"}, "notes_on_the_results": {"notes": ["No conductivity was calculated, since the Boltzmann equation needs every phonon to be real.", "There are imaginary modes at 3 of the 4 wavevectors that were calculated. The lowest calculated mode is 95i cm⁻¹ at the zone-boundary point q = (0, 0, 1) ≡ (1, 0, 0). It has 69% of its kinetic energy on O and 13% on Ba. O moves furthest. So the crystal would distort at 0 K, unless zero-point motion prevents it. Heat can make such a structure stable, which harmonic phonons can't show."]}, "run_times": {"this_property": ["Our DFT code, r²SCAN+U single point, 148 runs (spin-polarised): from 66 s (76 atoms, 12 k-points) to 25 min (152 atoms, 6 k-points) on 16 vCPUs, summing to 24 h.", "Our DFT code, PBEsol+U single point, 3 runs (76 atoms, spin-polarised): from 13 s to 33 s (both of those: 8 k-points) on 16 vCPUs, summing to 78 s.", "Our DFT code, PBEsol+U search for the lowest filling of the orbitals (76 atoms, 4 k-points, spin-polarised, light settings): 2.7 min on 16 vCPUs (AMD EPYC).", "Our DFT code, PBEsol+U relaxation (76 atoms, 8 k-points, spin-polarised, 6 steps): 27 s on 16 vCPUs (AMD EPYC).", "Our DFT code, PBEsol+U single point with band energies, 2 runs (76 atoms, 63 k-points, spin-polarised): 2.5 min (bands at 5 k-points) and 3.5 min (bands at 50 k-points) on 16 vCPUs (Intel Xeon).", "Our DFT code, PBEsol+U DFPT permittivity and Born charges with their ground state (76 atoms, 16 k-points, 32-point k-mesh for the field's response in a reduced basis, spin-polarised): 40 min on 32 vCPUs (Intel Xeon).", "phonopy, phonon spectrum and thermal properties from given force constants (38 atoms): 19 s on 4 vCPUs (AMD EPYC).", "phonopy, phonon density of states from given force constants (38 atoms): 8 s on 4 vCPUs (AMD EPYC).", "Together these used 412 vCPU-hours."]}}